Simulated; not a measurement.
{"formula": "LiIn2NpCl6", "space_group": "C2/m", "property": "relaxed structure and formation energy", "method": {"name": "r²SCAN+rVV10", "program": "dft", "known_error": "On compounds of Pa to Cm in our tests, with or without rVV10, it missed over 50 measured formation enthalpies by 0.07 to 0.08 eV per atom and 147 volumes by 2.2% on average."}, "notes": ["A learned potential took the relaxation's first steps, and DFT finished it. No distortion of lower symmetry was looked for, except any that an order of spins or orbitals brings, so the crystal may be unstable against one.", "The values with spin–orbit coupling rest on a further run, with no atom moved and the spins started along c. All the others leave it out. With Pa to Cm we haven't tested the coupling's effect on the formation energy against measurement, and it can differ much between functionals and between programs.", "The hull is built from a list of measured and predicted phases of these elements, in the same method. Most of those were relaxed by a learned potential and then loosely by DFT, which in a few left the potential's cell as it was.", "In our tests the cohesive energies of Th to Cm missed by up to 1 eV per atom.", "A label such as Cl1 counts that element's sites, in the structure's order.", "The formation energy is relative to bcc Li, fcc In, α-Np and Cl₂ molecules.", "Our list of phases has no other structure of this formula, so none was compared.", "A partly filled 5f shell has several states in r²SCAN, and a calculation can end in one that is up to 0.1 eV per atom above the lowest, with another gap and another ranking of the magnetic orders.", "The moments on neptunium are the spins alone, without the orbital moment, which opposes the spin and is usually as large or larger. The real moments on neptunium, and their order, may be quite different, or they may vanish.", "Neptunium has no stable isotope, so this crystal is radioactive.", "With spin–orbit coupling a gap in r²SCAN+rVV10 is usually too narrow, so it needn't be nearer the real one than the gap without.", "r²SCAN+rVV10 can choose the wrong magnetic order, or give one to a crystal that really has none."], "caution": "Some of these results are doubtful; see the notes after them.", "values": {"formation_energy_eV_per_atom": -1.779, "energy_above_hull_meV_per_atom": 63, "cohesive_energy_eV_per_atom": 3.75, "band_gap_eV": 1.66, "gap_is_direct": false, "least_direct_gap_eV": 1.75, "density_g_per_cm3": 4.19, "volume_Å3_per_atom": 27.22, "magnetic_order": "ferromagnetic", "kind_of_order_is_decided_in_this_method": false, "net_moment_μB_per_formula_unit": 4.0, "formation_energy_with_spin_orbit_eV_per_atom": -1.752, "band_gap_with_spin_orbit_eV": 1.36, "dimensions_of_bonding": 3, "is_polar": false, "nearest_neighbours_Å": {"Li–Cl": 2.51, "Np–Cl": 2.71, "In–Cl": 3.1}, "neighbours": {"Li": "6 Cl (2 at 2.51 and 4 at 2.56 Å) [LiCl₆ octahedron, angles 87 to 93°]", "In": "7 Cl at 3.10 to 3.67 Å [2 more Cl at 3.92 Å]", "Np": "6 Cl (2 at 2.71 and 4 at 2.74 Å) [NpCl₆ octahedron, angles 83 to 97°]", "Cl1": "1 Li at 2.51 Å, 1 Np at 2.71 Å and 3 In (1 at 3.33 and 2 at 3.67 Å)", "Cl2": "1 Li at 2.56 Å, 1 Np at 2.74 Å and 2 In at 3.10 and 3.23 Å"}, "lowest_mixture_of_other_formulas": [{"formula": "NpCl3", "space_group": "P6_3/m", "share_of_atoms": 0.4, "formation_energy_eV_per_atom": -2.533, "structure_is_from": "the Materials Project"}, {"formula": "In7Cl9", "space_group": "Pa-3", "share_of_atoms": 0.356, "formation_energy_eV_per_atom": -1.137, "structure_is_from": "the Materials Project"}, {"formula": "LiCl", "space_group": "Fm-3m", "share_of_atoms": 0.2, "formation_energy_eV_per_atom": -2.126, "structure_is_from": "the Materials Project"}, {"formula": "In", "share_of_atoms": 0.044}], "energy_above_that_mixture_meV_per_atom": 63}, "structure": {"cell": {"a": 12.348, "b": 7.167, "c": 7.509, "beta": 124.97}, "sites": [["Li", "2a", 0, 0, 0], ["In", "4i", 0.264, 0, 0.7886], ["Np", "2d", 0, 0.5, 0.5], ["Cl", "4i", 0.2373, 0, 0.3207], ["Cl", "8j", 0.0535, 0.2457, 0.813]], "relaxed_in": "r²SCAN+rVV10", "before_relaxation": {"source": "a calculated one from the Alexandria database", "space_group": "C2/m", "cell": {"a": 12.64, "b": 7.362, "c": 7.531, "beta": 124.84}, "sites": [["Li", "2a", 0, 0, 0], ["In", "4i", 0.2595, 0, 0.7873], ["Np", "2d", 0, 0.5, 0.5], ["Cl", "4i", 0.2437, 0, 0.3276], ["Cl", "8j", 0.0507, 0.2471, 0.8065]]}}, "notes_on_the_results": {"notes": ["Through its 6 Cl, Li shares edges with 6 In, and corners with 2 In and 6 Np. Through its 7 Cl, In shares edges with 3 Li, 4 In and 3 Np, and corners with 1 Li, 2 In and 1 Np. Through its 6 Cl, Np shares edges with 6 In, and corners with 6 Li and 2 In.", "The magnetic order is undecided, since the lowest states are too close to rank with confidence.", "The magnetic order is in doubt, since the runs that ranked the orders may have filled the orbitals differently.", "The band gap is indirect, from Γ to the zone-boundary point k = (1, 0, 0). Both edges of the gap belong to the majority spin. The least direct gap within one spin lies at the zone-boundary point k = (1, 0, 0). r²SCAN puts the filled 5f levels of neptunium too high and the empty ones too low, so the real gap may be much wider than r²SCAN's, as it was by 1.5 to 2 eV in our tests of three dioxides. Here k is in the reciprocal axes of the conventional cell."]}, "run_times": {"relaxation_and_ground_state": ["The learned potential PET-OMat, first guess at the structure, which DFT may not use (10 atoms): 13 s on 4 vCPUs (AMD EPYC).", "r²SCAN+rVV10 single point, 5 runs (10 atoms, spin-polarised): from 63 s (48 k-points, light settings) to 9.5 min (36 k-points) on 4 vCPUs (Intel Xeon), summing to 14 min.", "r²SCAN+rVV10 single point, 6 runs (20 atoms, spin-polarised): from 23 s (24 k-points, light settings) to 11 min (75 k-points) on 16 vCPUs, summing to 16 min.", "r²SCAN+rVV10 relaxation, with its SCF unconverged, 3 runs (spin-polarised): from 1.8 min (10 atoms, 36 k-points) to 6.0 min (20 atoms, 90 k-points) on 16 vCPUs (Intel Xeon), summing to 10 min.", "r²SCAN+rVV10 relaxation, 3 runs (spin-polarised): from 4.7 min (10 atoms, 36 k-points, 10 steps) to 10 min (20 atoms, 24 k-points, 9 steps) on 16 vCPUs (Intel Xeon), summing to 21 min.", "r²SCAN+rVV10 relaxation, 3 runs (20 atoms, spin-polarised): from 4.6 min (90 k-points, 2 steps) to 8.8 min (24 k-points, 9 steps) on 32 vCPUs (Intel Xeon), summing to 18 min.", "r²SCAN+rVV10 single point with band energies, 2 runs (10 atoms, 5×5×5 k-mesh, spin-polarised): 50 s (bands at 79 k-points) and 2.5 min (bands at 10 k-points) on 16 vCPUs.", "r²SCAN+rVV10 single point with band energies (10 atoms, 24 k-points, bands at 14 k-points, spin-polarised): 5.8 min on 4 vCPUs (Intel Xeon).", "r²SCAN+rVV10+SOC single point with band energies, 2 runs (10 atoms, 24 k-points): 3.9 min (bands at 14 k-points) and 6.2 min (with a search for the band edges over many further k-points) on 16 vCPUs (Intel Xeon).", "Together these used 27 vCPU-hours."]}}